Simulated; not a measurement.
{"formula": "Cs2SbI5", "space_group": "I4mm", "property": "relaxed structure and formation energy", "method": {"name": "r²SCAN+rVV10", "program": "our DFT code"}, "notes": ["A learned potential took the relaxation's first steps, and DFT finished it. No distortion of lower symmetry was looked for, except any that an order of spins or orbitals brings, so the crystal may be unstable against one.", "The values with spin–orbit coupling rest on a further run, with no atom moved. All the others leave it out. In our tests on six compounds, our DFT code and VASP differed by 0.01 eV per atom on average in the coupling's effect on the formation energy.", "The hull is built from a list of measured and predicted phases of these elements, in the same method. Most of those were relaxed by a learned potential and then loosely by DFT, which in a few left the potential's cell as it was.", "A label such as I1 counts that element's sites, in the structure's order.", "The formation energy is relative to bcc Cs, rhombohedral Sb and solid I₂.", "Our list of phases has no other structure of this formula, so none was compared.", "The gap of a halide in r²SCAN+rVV10 is typically 25 to 35% too narrow, by our tests.", "With spin–orbit coupling a gap in r²SCAN+rVV10 is usually too narrow, so it needn't be nearer the real one than the gap without."], "values": {"formation_energy_eV_per_atom": -1.089, "energy_above_hull_meV_per_atom": 43, "cohesive_energy_eV_per_atom": 2.54, "band_gap_eV": 2.18, "gap_is_direct": false, "least_direct_gap_eV": 2.43, "density_g_per_cm3": 4.36, "volume_Å3_per_atom": 48.71, "magnetic_order": "none", "formation_energy_with_spin_orbit_eV_per_atom": -1.074, "band_gap_with_spin_orbit_eV": 2.02, "least_direct_gap_with_spin_orbit_eV": 2.21, "dimensions_of_bonding": 3, "is_polar": true, "nearest_neighbours_Å": {"Sb–I": 2.74, "Cs–I": 4.01}, "neighbours": {"Cs": "10 I (4 at 4.01, 4 at 4.02 and 2 at 4.32 Å)", "Sb": "5 I (1 at 2.74 and 4 at 3.02 Å) [SbI₅ square pyramid]", "I1": "1 Sb at 2.74 Å and 4 Cs at 4.32 Å", "I2": "1 Sb at 3.02 Å and 4 Cs (2 at 4.01 and 2 at 4.02 Å)"}, "lowest_mixture_of_other_formulas": [{"formula": "Cs3Sb2I9", "space_group": "P6_3/mmc", "share_of_atoms": 0.875, "formation_energy_eV_per_atom": -1.036, "structure_is_from": "the Materials Project"}, {"formula": "CsI", "space_group": "Pm-3m", "share_of_atoms": 0.125, "formation_energy_eV_per_atom": -1.802, "structure_is_from": "the Materials Project"}], "energy_above_that_mixture_meV_per_atom": 43}, "structure": {"cell": {"a": 8.641, "c": 10.438}, "sites": [["Cs", "4b", 0, 0.5, 0], ["Sb", "2a", 0, 0, 0.2492], ["I", "2a", 0, 0, 0.9869], ["I", "8c", 0.2474, 0.2474, 0.2494]], "relaxed_in": "r²SCAN+rVV10", "before_relaxation": {"source": "a calculated one from the Alexandria database", "space_group": "I4mm", "cell": {"a": 8.969, "c": 10.785}, "sites": [["Cs", "4b", 0, 0.5, 0], ["Sb", "2a", 0, 0, 0.2365], ["I", "2a", 0, 0, 0.9792], ["I", "8c", 0.24, 0.24, 0.2499]]}}, "notes_on_the_results": {"notes": ["The relaxed crystal is itself among the listed phases, one from Alexandria.", "No moments survive from a start with parallel spins.", "The band gap is indirect, from the zone-boundary point k = (0.5, 0.5, 0.5) to the zone-boundary point k = (0.5, 0, 0.5). The least direct gap lies at the zone-boundary point k = (0.5, 0, 0.5). Here k is in the reciprocal axes of the conventional cell."], "on_the_method": {"known_error": "On compounds with a large volume per atom in our tests, it missed measured formation enthalpies by 0.06 eV per atom and volumes by 1.7% on average. Its competing phases and elements may have used any of our builds. Put on one zero, their energies agreed within 0.13 meV per atom in nine of ten, but about one magnetic run in fifty ended in another state."}}, "run_times": {"relaxation_and_ground_state": ["The learned potential PET-MAD, first guess at the structure, which DFT may not use (8 atoms): 10 s on 4 vCPUs (AMD EPYC).", "Our DFT code, r²SCAN+rVV10 single point, 2 runs (8 atoms): 7 s (16 k-points) and 16 s (3×3×3 k-mesh, spin-polarised) on 4 vCPUs (Intel Xeon).", "Our DFT code, r²SCAN+rVV10 relaxation (8 atoms, 3×3×3 k-mesh, 8 steps): 31 s on 4 vCPUs (Intel Xeon).", "Our DFT code, r²SCAN+rVV10 relaxation (8 atoms, 5×5×5 k-mesh, 5 steps): 18 s on 16 vCPUs (Intel Xeon).", "Our DFT code, r²SCAN+rVV10 single point with band energies, 2 runs (8 atoms, 3×3×3 k-mesh): 17 s (bands at 37 k-points) and 26 s (bands at 33 k-points) on 4 vCPUs (Intel Xeon).", "Our DFT code, r²SCAN+rVV10+SOC single point with band energies, 2 runs (8 atoms, 16 k-points): 10 s (with a search for the band edges over many further k-points) and 13 s (bands at 10 k-points) on 16 vCPUs (Intel Xeon).", "Together these used 18 vCPU-minutes."]}}